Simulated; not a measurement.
{"property": "core-level binding energies and their shifts (XPS)", "surface": "bare TiN(111), ending in Ti", "species": "RuO4 (ruthenium tetroxide), after a reaction on the surface. It is split into Ru (bonded to the surface's Ti) and 4 × O (bonded to the surface's Ti). Within the adsorbate 4 Ru–O bonds opened.", "structure_from": "r²SCAN+rVV10 in our DFT code relaxed it, after a search with a learned potential. That search was for the whole adsorbate and met this product on the way, so other products may lie lower, and the barrier to it wasn't calculated. In that functional it lies at -19.87 eV from the clean slab and the free adsorbate.", "series": ["Core levels of the products of the adsorption of compounds of Ru on bare TiN(111), ending in Ti, changing the ligands", "Core levels of the products of the adsorption of RuO4 on TiN(111), changing how the surface is ended"], "slab": "The slab was cut from the bulk crystal, with 7 atomic layers, of which 4 are Ti. The lowest 3 are held at the bulk's places. A held layer of O covers its back. Here its cell has 48 Ti, 36 N, 16 O and Ru in all, on 0.93 nm², which makes 1.08 of the added species per nm². This slab's lowest state is magnetic in r²SCAN+rVV10, and more weakly so in RPBE, which wasn't checked against a measurement.", "definition": "A binding energy is the energy that takes one electron out of that atom's core shell, with the other electrons relaxed and the nuclei held, as in the main line of an X-ray photoelectron spectrum (XPS). It counts from the Fermi level. For a shift from a gas, the clean face's work function is added. A shift is this line less the other, so that a positive one is a higher binding energy. Its initial-state part is the change in the depth of the shell's Kohn–Sham level without a hole, and its final-state part is the rest, which is negative where the hole is better screened. Satellites, multiplets and vibrations are left out.", "method": "Plane-wave PAW DFT in VASP 6.6.1, in r²SCAN, RPBE and PBEsol, all on that one structure, with a cutoff of 450 eV, real-space projectors, Gaussian smearing of 0.15 eV, a shifted 3×3 mesh, and the Coulomb kernel cut off across the vacuum. The PAW files are Ti_sv, N_GW, O and Ru. Each energy is the difference of two self-consistent total energies, with and without the hole (ΔSCF). The hole is spherical and has no spin, and the rest of the core is frozen. The runs have no spin. The electron goes to the Fermi level. Our own classical correction, for a charge and its mirror image with the calculated dipole, takes out the repulsion of the hole's periodic images. Charges are Bader's, from critic2, and count the hole's own. They're only a rough guide to a shift, since a hole makes its atom's basin swell, and the border between two atoms of one element moves easily. So a species' gain of Bader electrons overstates what the hole draws from the slab, most of all where its atom is bonded to the surface. A bond here is a distance within about 0.4 Å of the sum of two covalent radii.", "scale": "The calculation gives only differences, so each functional is made to match one measured line of each element, which no shift depends on: Ru 3d5/2 at 280 eV from the Fermi level in ruthenium (as given by the X-Ray Data Booklet); O 1s at 539.9 eV in H2O gas (as given by Ozaki et al., 2016); Ti 2p3/2 at 453.8 eV from the Fermi level in titanium (as given by the X-Ray Data Booklet); N 1s at 405.52 eV in NH3 gas (as given by Jana and Herbert, 2023).", "known_errors": "Our lab check was on faces of metals, clean and with atoms or small molecules. r²SCAN missed 19 measured shifts of the substrate's own top atoms by 0.07 eV on average, or 20% of their mean size (RPBE by 0.06 eV and PBEsol by 0.06 eV), and by 0.1 at most, and had the right sign in 15 of the 15 of 0.2 eV or more. It missed 34 binding energies by 0.20 eV on average, or 0.05% (RPBE by 0.26 eV and PBEsol by 0.27 eV), and by 0.7 at most. In a change of those from one species or surface to another it missed by 0.29 eV, or 23% of the changes' mean size. That met our own marks. It had no case like this one, with such a species on this sort of substrate, so these values' errors may be larger. A transition metal's own line in a compound is less sure: r²SCAN missed 6 measured shifts of Ti, Cr, Fe and Co between gases by 0.45 eV on average, or 18% (HSE06 by 0.30 eV). The scale of Ru and Ti is set in a metallic crystal, and carries over to other materials less well. On such scales r²SCAN's binding energies of gases were off from measurements by -0.1 to +0.1 eV for Sn, -1.2 to -0.3 eV for Ti, -1.1 to -0.3 eV for Cr, +0.3 to +0.4 eV for Fe and +0.2 to +0.9 eV for Co (at most 0.3%), and no other element was tested. A distance between such a line and another element's has that error too, and shifts between like compounds should be surer. On the molecules by which we chose the PAW files, r²SCAN's shifts differed on average from those of all-electron PySCF, whose whole core relaxes, by 0.34 eV for Ru (5%; 3 molecules; 0.07 eV in the final-state part alone), 0.03 eV for O (2%; 8 molecules; 0.05 eV in the final-state part alone), 0.09 eV for Ti (3%; 3 molecules; 0.10 eV in the final-state part alone) and 0.04 eV for N (1%; 8 molecules; 0.02 eV in the final-state part alone). In tests on Al, Cu or Ru, a line moved by 0.02 eV on average and 0.07 at most with the holes twice as far apart, at the same coverage (6 holes, in PBEsol); by 0.01 eV on average and 0.02 at most with a finer k-mesh (6 holes, in PBEsol); by 0.04 eV on average and 0.14 at most with a cutoff of 600 eV and exact projectors (6 holes, in r²SCAN). At the top of a tall species the holes' distance moved one by 0.11 eV. No thicker slab of a metal was tested. No shift of a surface species from a free molecule was checked against measurements, and such a one also has the error of the face's vacuum level. The lines are for this coverage, and include the field of the species in the other cells. In three PBEsol tests outside metals, a quarter of the coverage moved a line by 0.14 to 0.37 eV, or 14 to 27% of the species' change to the vacuum level. A line also depends on its structure: bonds 0.02 Å shorter moved one molecule's Hf 4f by 0.22 eV.", "not_calculated": "The lines of 1 further sort of atom in or beside the species.", "substrate": {"about": "Its own lines are of a hole in a supercell of 128 atoms of the bulk crystal, at the slab's calculated lattice. The scales' crystals have lattices of their own, so even a pure metal's line can differ a little from the one that sets its scale.", "binding_energy_eV": {"Ti 2p3/2": {"r²SCAN": 454.73, "RPBE": 454.75, "PBEsol": 454.76}, "N 1s": {"r²SCAN": 397.22, "RPBE": 397.22, "PBEsol": 397.43}}, "clean_face's_work_function_eV": {"r²SCAN": 4.75, "RPBE": 4.51, "PBEsol": 4.68}, "work_function_with_the_species_in_r²SCAN_eV": 4.42}, "lines": [{"line": "Ru 3d5/2", "atom": "Ru1", "which_is": "Ru, bonded to 3 Ti of the surface", "atoms_like_it_with_itself": 1, "bond_lengths_ang": {"surface Ti": [2.31, 2.39, 2.43]}, "height_over_the_clean_face's_outermost_heavy_atom_ang": 1.8, "binding_energy_eV": {"r²SCAN": 278.83, "RPBE": 278.82, "PBEsol": 278.81}, "shifts": [{"from": "free RuO4's Ru bonded to 4 O", "eV": {"r²SCAN": -12.07, "RPBE": -11.55, "PBEsol": -11.35}, "initial-state_part_in_r²SCAN_eV": -7.99, "final-state_part_in_r²SCAN_eV": -4.08}], "in_r²SCAN": {"bader_charge_without_and_with_the_hole_e": [-1.08, -1.09], "species'_gain_of_bader_electrons_with_the_hole": 1.02, "correction_for_the_hole's_images_already_included_eV": 0.0}}, {"line": "O 1s", "atom": "O2", "which_is": "O, bonded to 3 Ti of the surface", "atoms_like_it_with_itself": 4, "bond_lengths_ang": {"surface Ti": [1.94, 1.98, 1.99]}, "height_over_the_clean_face's_outermost_heavy_atom_ang": 1.1, "binding_energy_eV": {"r²SCAN": 530.18, "RPBE": 530.1, "PBEsol": 530.28}, "shifts": [{"from": "free RuO4's O bonded to Ru", "eV": {"r²SCAN": -4.39, "RPBE": -4.54, "PBEsol": -4.45}, "initial-state_part_in_r²SCAN_eV": -1.75, "final-state_part_in_r²SCAN_eV": -2.64}], "in_r²SCAN": {"bader_charge_without_and_with_the_hole_e": [-1.22, -0.81], "species'_gain_of_bader_electrons_with_the_hole": 0.63, "range_of_the_like_atoms'_initial-state_shifts_from_this_one_eV": [-0.01, 0.09], "correction_for_the_hole's_images_already_included_eV": 0.0}}, {"line": "Ti 2p3/2", "atom": "Ti3", "which_is": "surface Ti bonded to 3 N, and to 3 O of the species", "atoms_like_it_with_itself": 1, "bond_lengths_ang": {"N": [2.14, 2.14, 2.15], "species O": [1.96, 1.98, 1.99]}, "height_over_the_clean_face's_outermost_heavy_atom_ang": 0.1, "binding_energy_eV": {"r²SCAN": 455.35, "RPBE": 455.3, "PBEsol": 455.27}, "shifts": [{"from": "the substrate's own line", "eV": {"r²SCAN": 0.62, "RPBE": 0.54, "PBEsol": 0.52}, "initial-state_part_in_r²SCAN_eV": 0.82, "final-state_part_in_r²SCAN_eV": -0.2}], "in_r²SCAN": {"bader_charge_without_and_with_the_hole_e": [2.03, 1.64], "correction_for_the_hole's_images_already_included_eV": 0.0}}, {"line": "Ti 2p3/2", "atom": "Ti4", "which_is": "surface Ti bonded to 3 N, and to 2 O of the species", "atoms_like_it_with_itself": 1, "bond_lengths_ang": {"N": [2.07, 2.12, 2.16], "species O": [1.97, 1.98]}, "height_over_the_clean_face's_outermost_heavy_atom_ang": 0.1, "binding_energy_eV": {"r²SCAN": 454.86, "RPBE": 454.84, "PBEsol": 454.83}, "shifts": [{"from": "the substrate's own line", "eV": {"r²SCAN": 0.13, "RPBE": 0.08, "PBEsol": 0.07}, "initial-state_part_in_r²SCAN_eV": 0.21, "final-state_part_in_r²SCAN_eV": -0.08}], "in_r²SCAN": {"bader_charge_without_and_with_the_hole_e": [1.7, 1.34], "correction_for_the_hole's_images_already_included_eV": 0.0}}, {"line": "Ti 2p3/2", "atom": "Ti5", "which_is": "surface Ti bonded to 3 N, and to O and Ru of the species", "atoms_like_it_with_itself": 1, "bond_lengths_ang": {"N": [2.09, 2.14, 2.26], "species O": [2.0], "species Ru": [2.43]}, "height_over_the_clean_face's_outermost_heavy_atom_ang": 0.2, "binding_energy_eV": {"r²SCAN": 454.66, "RPBE": 454.64, "PBEsol": 454.63}, "shifts": [{"from": "the substrate's own line", "eV": {"r²SCAN": -0.07, "RPBE": -0.12, "PBEsol": -0.13}, "initial-state_part_in_r²SCAN_eV": -0.25, "final-state_part_in_r²SCAN_eV": 0.18}], "in_r²SCAN": {"bader_charge_without_and_with_the_hole_e": [1.5, 1.12], "correction_for_the_hole's_images_already_included_eV": 0.0}}, {"line": "Ti 2p3/2", "atom": "Ti6", "which_is": "surface Ti bonded to 3 N, and to O of the species", "atoms_like_it_with_itself": 6, "bond_lengths_ang": {"N": [2.06, 2.07, 2.14], "species O": [1.94]}, "height_over_the_clean_face's_outermost_heavy_atom_ang": 0.0, "binding_energy_eV": {"r²SCAN": 454.48, "RPBE": 454.46, "PBEsol": 454.45}, "shifts": [{"from": "the substrate's own line", "eV": {"r²SCAN": -0.24, "RPBE": -0.29, "PBEsol": -0.31}, "initial-state_part_in_r²SCAN_eV": -0.26, "final-state_part_in_r²SCAN_eV": 0.02}], "in_r²SCAN": {"bader_charge_without_and_with_the_hole_e": [1.36, 0.98], "range_of_the_like_atoms'_initial-state_shifts_from_this_one_eV": [-0.11, 0.08], "correction_for_the_hole's_images_already_included_eV": 0.0}}], "agreement_of_the_functionals": {"shifts_whose_sign_they_agree_on": 4, "shifts_whose_sign_they_disagree_on": 0, "other_shifts_within_0.1_eV_of_zero_in_one_or_more": 2, "their_mean_span": "0.19 eV, or 7% of the shifts' mean size"}, "clean_face's_top_atoms'_binding_energies_in_r²SCAN_eV": ["Ti bonded to 3 N, 0.0 Å deep: 453.93", "Ti bonded to 6 N, 2.3 Å deep: 454.67"], "structure": {"about": "In Å, with z along the outward normal. The atoms with lines are numbered, and the rest of the species and the slab's nearest atoms follow.", "cell_ang": [[10.347, 0.0, 0.0], [-5.174, 8.961, 0.0], [0.0, 0.0, 20.0]], "atoms": ["Ru1 0.00 0.00 0.00", "O2 5.40 3.11 -0.68", "Ti3 3.64 3.14 -1.61", "Ti4 6.29 4.58 -1.66", "Ti5 1.03 1.52 -1.59", "Ti6 3.60 0.19 -1.72", "O 2.81 1.63 -0.69", "O 2.79 4.65 -0.66", "O 7.99 4.61 -0.66", "Ti 6.20 1.70 -1.75", "Ti 8.86 3.21 -1.71", "Ti 1.17 4.63 -1.75", "Ti 3.62 6.07 -1.73", "Ti 8.78 6.08 -1.71", "N 1.91 0.15 -2.90", "N 7.10 3.14 -2.89", "N 4.50 1.64 -2.89", "N 7.11 6.12 -2.88", "N -0.66 1.64 -2.89", "N 4.51 -1.34 -2.90", "N 1.92 3.15 -2.88", "N 4.51 4.64 -2.87", "Ti -1.49 0.16 -1.76", "Ti 0.95 -1.30 -1.76", "N 9.68 4.64 -2.88", "N 1.92 6.15 -2.88", "Ti 2.77 1.67 -4.12", "Ti 2.80 -1.36 -4.10", "Ti 7.96 4.62 -4.11", "Ti 6.18 -1.28 -1.81", "Ti 5.36 3.16 -4.12", "Ti 5.35 0.15 -4.13", "Ti 0.20 0.17 -4.15"]}, "run_times": ["the ground state of a slab in VASP, in PBEsol and then RPBE and then r²SCAN (101 atoms): 1,838 s on 16 vCPUs (Intel Xeon).", "a core hole of a slab in VASP, in PBEsol and then RPBE and then r²SCAN, 6 runs (101 atoms): 1,905 to 2,815 s each on 16 vCPUs (AMD EPYC, Intel Xeon)."]}